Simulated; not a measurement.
{"formula": "CuPO3F", "space_group": "P-1", "property": "relaxed structure and formation energy", "method": {"name": "r²SCAN", "program": "dft", "known_error": "On oxides and halides in our tests, it missed measured formation enthalpies by 0.07 eV per atom and volumes by 1% on average. Its competing phases and elements may have used any of our builds. Put on one zero, their energies agreed within 0.13 meV per atom in nine of ten, but about one magnetic run in fifty ended in another state."}, "notes": ["The hull is built from a list of measured and predicted phases of these elements, in the same method. Most of those were relaxed by a learned potential and then loosely by DFT, which in a few left the potential's cell as it was.", "In our tests the cohesive energies of 22 transition metals missed by 0.4 eV per atom on average, and a compound carries its elements' errors in proportion.", "A label such as Cu1 counts that element's sites, in the structure's order.", "The formation energy is relative to fcc Cu, black P (measured enthalpies usually start from red P or else from white P, which lies higher), O₂ molecules and F₂ molecules.", "Our list of phases has no other structure of this formula, so none was compared.", "Its gap is called direct or indirect in the zone of the magnetic cell, which is twice as large as the crystal's primitive cell and folds its bands.", "r²SCAN can choose the wrong magnetic order, or give one to a crystal that really has none."], "caution": "Some of these results are doubtful; see the notes after them.", "structure": {"cell": {"a": 6.141, "b": 9.311, "c": 9.939, "alpha": 62.41, "beta": 73.97, "gamma": 73.97}, "sites": [["Cu", "2i", 0.0047, 0.391, 0.189], ["Cu", "2i", 0.2164, 0.9137, 0.7206], ["Cu", "2i", 0.4384, 0.8418, 0.9895], ["P", "2i", 0.0767, 0.2151, 0.948], ["P", "2i", 0.2729, 0.0269, 0.358], ["P", "2i", 0.45, 0.4601, 0.2367], ["O", "2i", 0.0729, 0.1432, 0.2734], ["O", "2i", 0.0709, 0.3808, 0.9391], ["O", "2i", 0.1366, 0.8606, 0.9453], ["O", "2i", 0.2621, 0.0383, 0.5045], ["O", "2i", 0.2969, 0.0967, 0.9942], ["O", "2i", 0.3076, 0.6428, 0.7604], ["O", "2i", 0.3152, 0.3988, 0.1729], ["O", "2i", 0.4359, 0.6431, 0.1722], ["O", "2i", 0.4956, 0.9501, 0.7511], ["F", "2i", 0.0635, 0.2327, 0.7877], ["F", "2i", 0.2387, 0.8536, 0.3931], ["F", "2i", 0.3401, 0.4104, 0.4103]], "relaxed_in": "r²SCAN", "before_relaxation": {"source": "a calculated one from the Materials Cloud three-dimensional crystals database, as copied in the data set Massive Atomic Diversity", "space_group": "P-1", "cell": {"a": 6.145, "b": 9.347, "c": 9.978, "alpha": 62.28, "beta": 74.04, "gamma": 74}, "sites": [["Cu", "2i", 0.0039, 0.3931, 0.1891], ["Cu", "2i", 0.2197, 0.9084, 0.7209], ["Cu", "2i", 0.4397, 0.8409, 0.9871], ["P", "2i", 0.0768, 0.2151, 0.9493], ["P", "2i", 0.271, 0.0288, 0.3578], ["P", "2i", 0.4485, 0.4633, 0.2375], ["O", "2i", 0.0707, 0.148, 0.2723], ["O", "2i", 0.0716, 0.3817, 0.941], ["O", "2i", 0.1375, 0.8618, 0.9436], ["O", "2i", 0.2613, 0.0374, 0.506], ["O", "2i", 0.2977, 0.0953, 0.9965], ["O", "2i", 0.3079, 0.6418, 0.7585], ["O", "2i", 0.3145, 0.4011, 0.1725], ["O", "2i", 0.4366, 0.6469, 0.1733], ["O", "2i", 0.4962, 0.9474, 0.7519], ["F", "2i", 0.063, 0.2351, 0.7871], ["F", "2i", 0.2349, 0.8555, 0.3902], ["F", "2i", 0.3367, 0.4131, 0.4122]]}}, "values": {"formation_energy_eV_per_atom": -1.969, "energy_above_hull_meV_per_atom": 0, "cohesive_energy_eV_per_atom": 4.75, "band_gap_eV": 1.43, "gap_is_direct": false, "least_direct_gap_eV": 1.45, "density_g_per_cm3": 3.38, "volume_Å3_per_atom": 13.24, "magnetic_order": "antiferromagnetic", "kind_of_order_is_decided_in_this_method": true, "net_moment_μB_per_formula_unit": 0.0, "dimensions_of_bonding": 3, "is_polar": false, "nearest_neighbours_Å": {"P–O": 1.49, "P–F": 1.55, "Cu–O": 1.89}, "neighbours": {"Cu1 and Cu2": "5 O (4 at 1.89 to 2.02 and 1 at 2.29 to 2.45 Å)", "Cu3": "5 O at 1.90 to 2.31 Å", "P1, P2 and P3": "3 O at 1.49 to 1.55 Å and 1 F at 1.55 to 1.56 Å", "O1, O3 and O9": "1 P at 1.53 to 1.55 Å and 2 Cu at 1.96 to 2.07 Å", "O2, O5 and O6": "1 P at 1.50 to 1.53 Å and 2 Cu (1 at 1.90 to 1.93 and 1 at 2.29 to 2.45 Å)", "O4, O7 and O8": "1 P at 1.49 to 1.52 Å and 1 Cu at 1.89 to 1.90 Å (P–O–Cu 138 to 145°)", "F1, F2 and F3": "1 P at 1.55 to 1.56 Å"}, "shortest_distances_of_other_pairs_Å": {"Cu–Cu": 3.05}, "lowest_mixture_of_other_formulas": [{"formula": "Cu2P2O7", "space_group": "C2/c", "share_of_atoms": 0.786, "formation_energy_eV_per_atom": -1.811, "structure_is_from": "the Materials Project"}, {"formula": "PF5", "space_group": "P6_3/mmc", "share_of_atoms": 0.143, "formation_energy_eV_per_atom": -2.794, "structure_is_from": "the Materials Project"}, {"formula": "CuF2", "space_group": "P2_1/c", "share_of_atoms": 0.071, "formation_energy_eV_per_atom": -1.833, "structure_is_from": "the Materials Project"}], "energy_above_that_mixture_meV_per_atom": -16}, "measured": ["Measured: volume 13.04 Å³/atom (120 K, diffraction)."], "notes_on_the_results": {"notes": ["DFT reaches this structure both by itself and after a learned potential has taken the relaxation's first steps. No distortion of lower symmetry was looked for, except any that an order of spins or orbitals brings, so the crystal may be unstable against one.", "Through its 5 O, each Cu shares edges with 2 Cu, and corners with 5 P. Through its 3 O and 1 F, P1 shares corners with 6 Cu. Through its 3 O and 1 F, P2 shares corners with 5 Cu. Through its 3 O and 1 F, P3 shares corners with 4 Cu.", "The relaxed crystal is itself among the listed phases, and the Materials Project or the COD lists a sample in its space group.", "Without a U, the gap in r²SCAN of a compound with moments on an open d shell can be several times too narrow."]}, "run_times": {"relaxation_and_ground_state": ["The learned potential PET-MAD, first guess at the structure, which DFT may not use (36 atoms): 35 s on 4 vCPUs (AMD EPYC).", "r²SCAN single point, 56 runs: from 9 s (36 atoms, 24 k-points, light settings) to 81 s (36 atoms, 96 k-points, spin-polarised) on 16 vCPUs (AMD EPYC), summing to 20 min.", "r²SCAN relaxation, 4 runs (spin-polarised): from 16 s (36 atoms, 12 k-points, 6 steps) to 79 s (36 atoms, 45 k-points, 9 steps) on 16 vCPUs (AMD EPYC), summing to 3.1 min.", "r²SCAN single point with band energies, 3 runs (72 atoms, 48 k-points, spin-polarised): from 69 s (bands at 15 k-points) to 2.7 min (bands at 60 k-points) on 16 vCPUs (AMD EPYC), summing to 6.2 min.", "Together these used 7.9 vCPU-hours."]}}